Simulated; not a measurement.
{"material": "ZrO2 with La on 6.25% of the cation sites and compensating vacancies on 1.56% of the O sites, as a (001) film at -1% biaxial strain", "wanted": "its permittivity, stiffness and piezoelectric constants", "series": ["Fluorite oxides with 2 La on cation sites and 1 anion vacancy, in a cell of 32 formula units, as a (001) film at -1% strain: the host changes", "ZrO2 with 2 X on cation sites and 1 anion vacancy, in a cell of 32 formula units, as a (001) film at -1% strain: the element X changes", "ZrO2 with 2 La on cation sites and 1 anion vacancy, in a cell of 32 formula units, as a (001) film: the strain changes"], "method": "Plane-wave PAW DFT in our DFT code, at 0 K, in a neutral periodic cell of 32 formula units, Zr30La2O63, with a smooth cutoff centred at 570 eV (510 in HSE06). Structures were searched with the learned potential PET-MAD, and relaxed on the forces of r²SCAN+rVV10. The cations are in one fixed quasi-random arrangement. Vacancies and guest anions are on the lowest sites that a search of each stress-free phase found. The search for the tetragonal phase leans against forms in which Hf and Zr lose their eighth bond, so such a form can lie lower. The film is a bulk cell with no surfaces, whose plane is held at this strain from the same composition's stress-free polar phase (positive is tensile). It can stretch and shear out of that plane. The other phases are clamped to that plane, each in the lowest of the orientations that fit it best. One that wasn't found may last in an orientation that fits less well. Values in r²SCAN, PBEsol and LDA are each relaxed again in that functional, on its own lattice. Gaps are between the last filled and the first empty level on four k-points that include Γ, after a search for lower electronic states, and HSE06's are on the r²SCAN+rVV10 structures. Optical permittivities and Born charges are by perturbation theory, on k-points that our DFT code refines. The ions' harmonic response, the stiffness and the Berry phases are by finite differences on the k-point (¼, ¼, ¼).", "definitions": "Permittivities are relative and at fixed strain, stiffnesses are at fixed field, and piezoelectric constants are the proper ones. All are those of one domain, with no part from moving walls, hopping defects or a change of phase. Axes 1, 2 and 3 are x, y and z, which lie along or near each cell's a, b and c. In the polar phase a is the long axis, and c points along the polarisation as counted from the fluorite structure. The tetragonal phase has a cell like the fluorite's, and its fourfold axis is that of its largest shift, which is usually a. d33f is along the normal of the film, with the plane across it clamped. A mean is a third of the trace. Stiffnesses are the slopes of the stress in the strained state, and C13 is that of σ3. The effective polar frequency is that at which one vibration with all the Born charges' strength would give the ions' part of the permittivity. The shifts are means along axis 3, for a field or a strain along it, and linearity is tested only there. Coordinations are Hoppe's effective ones.", "known_errors": ["Mean errors of r²SCAN+rVV10 against measurements at room temperature, with marks that were set beforehand: monoclinic and polar fluorites' static permittivity, 17% on 4 values (mark 25%); bulk yttria-stabilised zirconia's static permittivity, 21% on 4 values (mark 20%) and 44% on 1 change with doping, which misses; doped tetragonal and cubic films' static permittivity, 41% on 6 values (mark 25%), which misses; yttria-stabilised zirconia's optical permittivity, 9% on 1 value (mark 10%).", "For HfO2 and its alloys alone, the sizes were off by these amounts: static permittivity −31 to +145% (8 values).", "For ZrO2 and its alloys alone, the sizes were off by these amounts: static permittivity −11 to +27% (6 values); optical permittivity +9% (1 value).", "Laboratories differ by up to about half on these permittivities. Stiffnesses, piezoelectric constants, strained films and uncompensated vacancies weren't checked against measurements.", "Against denser k-meshes, in one or two doped cells, the semilocal permittivities, stiffnesses and e33 moved by 0.2% at most, and the shears' e by under 2%, but the one k-point splits tetragonal HfO2's two equal principal values by up to 6%.", "In 16 polar cells VASP, along our DFT code's patterns of shifts, differed on average by 2.9% in the ions' part of ε33, 3.7% in e33 and 0.6% in C33.", "In 3 doped hafnias, the standard deviation between two or three quasi-random arrangements was 0 to 2% in the monoclinic phase's mean static permittivity, 1 to 5% in the polar one's, 18 to 39% in the tetragonal one's and 7 to 43% in e33.", "In 5 doped zirconias, the standard deviation between two or three quasi-random arrangements was 0 to 1% in the monoclinic phase's mean static permittivity, 1 to 10% in the polar one's, 2 to 7% in the tetragonal one's and 3 to 32% in e33."], "phases": {"polar orthorhombic (Pca2₁)": {"mean_static_permittivity": {"r²SCAN+rVV10": 25.4, "r²SCAN": 26.1, "PBEsol": 26.7, "LDA": 25.3}, "static_permittivity_normal_to_the_film": {"r²SCAN+rVV10": 28.9, "r²SCAN": 29.4, "PBEsol": 29.6, "LDA": 28.5}, "static_permittivity_11_22_33": {"r²SCAN+rVV10": [21.6, 25.8, 28.9], "r²SCAN": [22.2, 26.7, 29.4], "PBEsol": [22.7, 27.8, 29.6], "LDA": [21.3, 26.1, 28.5]}, "mean_optical_permittivity": {"r²SCAN+rVV10": 5.02, "r²SCAN": 4.99, "PBEsol": 5.47, "LDA": 5.46}, "e33_C_per_m2": {"r²SCAN+rVV10": -1.39, "r²SCAN": -1.18, "PBEsol": -1.32, "LDA": -1.63}, "e31_C_per_m2": {"r²SCAN+rVV10": -1.21, "r²SCAN": -1.38, "PBEsol": -1.05, "LDA": -0.74}, "e32_C_per_m2": {"r²SCAN+rVV10": -1.95, "r²SCAN": -1.87, "PBEsol": -1.78, "LDA": -1.76}, "e15_C_per_m2": {"r²SCAN+rVV10": -0.17, "r²SCAN": -0.23, "PBEsol": -0.16, "LDA": -0.07}, "e24_C_per_m2": {"r²SCAN+rVV10": 0.75, "r²SCAN": 0.75, "PBEsol": 0.8, "LDA": 0.82}, "d33f_pm_per_V": {"r²SCAN+rVV10": -3.94, "r²SCAN": -3.29, "PBEsol": -3.8, "LDA": -4.54}, "C11_C22_C33_GPa": {"r²SCAN+rVV10": [375, 353, 367], "r²SCAN": [359, 356, 370], "PBEsol": [363, 346, 358], "LDA": [392, 362, 371]}, "C23_C13_C12_GPa": {"r²SCAN+rVV10": [129, 121, 156], "r²SCAN": [129, 114, 148], "PBEsol": [128, 121, 154], "LDA": [135, 137, 171]}, "C44_C55_C66_GPa": {"r²SCAN+rVV10": [83, 82, 116], "r²SCAN": [82, 77, 112], "PBEsol": [78, 77, 110], "LDA": [82, 84, 118]}, "gap_eV": {"r²SCAN+rVV10": 3.88, "r²SCAN": 3.91, "PBEsol": 3.41, "LDA": 3.4, "HSE06": 4.94}, "lattice_constants_A": {"r²SCAN+rVV10": [5.247, 5.036, 5.164], "r²SCAN": [5.264, 5.048, 5.177], "PBEsol": [5.231, 5.025, 5.152], "LDA": [5.187, 4.991, 5.114]}, "what_explains_them_in_r²SCAN+rVV10": {"angles_deg": [89.8, 89.9, 90.0], "volume_per_cation_site_A3": 34.11, "density_g_per_cm3": 6.12, "by_element": {"La": {"coordination": 6.5, "bond_A": 2.389, "bader_charge_e": 2.14, "mean_born_charge_e": 4.33, "shift_against_O_pm_per_MV_per_cm": 1.18, "shift_against_O_pm_per_percent_of_strain": -1.9}, "Zr": {"coordination": 6.6, "bond_A": 2.137, "bader_charge_e": 2.68, "mean_born_charge_e": 5.35, "shift_against_O_pm_per_MV_per_cm": 1.0, "shift_against_O_pm_per_percent_of_strain": -1.04}, "O": {"coordination": 3.3, "bond_A": 2.142, "bader_charge_e": -1.34, "mean_born_charge_e": -2.69}}, "mean_stress_in_the_plane_GPa": -4.2, "anions'_mean_polar_shift_A": 0.285, "vacancies'_and_guest_anions'_sites": [{"what": "anion vacancy", "bonded_sites": ["La", "Zr", "Zr"], "nearest_dopant_A": 2.0}], "effective_polar_frequency_per_cm": 299, "ions'_part_of_the_permittivity_33": {"linear": 23.9, "between fields of ±1 MV/cm": 23.9}, "with_the_ions_clamped": {"e33_C_per_m2": 0.63, "C33_GPa": 416}, "ions'_part_of_e33_C_per_m2": {"linear": -2.02, "between strains of ±0.5%": -2.02}}}, "tetragonal (P4₂/nmc)": {"orientation": "It has its fourfold axis in the film's plane.", "mean_static_permittivity": {"r²SCAN+rVV10": 46.3, "r²SCAN": 53.1, "PBEsol": 48.7, "LDA": 39.5}, "static_permittivity_normal_to_the_film": {"r²SCAN+rVV10": 61.9, "r²SCAN": 74.0, "PBEsol": 64.8, "LDA": 49.2}, "static_permittivity's_principal_values": {"r²SCAN+rVV10": [20.7, 52.7, 65.5], "r²SCAN": [20.5, 60.1, 78.8], "PBEsol": [22.0, 56.4, 67.6], "LDA": [22.3, 45.1, 51.2]}, "mean_optical_permittivity": {"r²SCAN+rVV10": 5.04, "r²SCAN": 5.01, "PBEsol": 5.51, "LDA": 5.52}, "gap_eV": {"r²SCAN+rVV10": 4.34, "r²SCAN": 4.38, "PBEsol": 3.9, "LDA": 3.89, "HSE06": 5.48}, "lattice_constants_A": {"r²SCAN+rVV10": [5.247, 5.036, 5.141], "r²SCAN": [5.264, 5.048, 5.154], "PBEsol": [5.231, 5.025, 5.126], "LDA": [5.187, 4.991, 5.082]}, "share_of_Hf_and_Zr_with_eight_bonds_of_those_that_vacancies_allow": {"r²SCAN+rVV10": 0.95, "r²SCAN": 0.95, "PBEsol": 0.95, "LDA": 0.95}, "what_explains_them_in_r²SCAN+rVV10": {"angles_deg": [89.3, 90.0, 90.0], "volume_per_cation_site_A3": 33.96, "density_g_per_cm3": 6.147, "by_element": {"La": {"coordination": 7.2, "bond_A": 2.409, "bader_charge_e": 2.14, "mean_born_charge_e": 4.29, "shift_against_O_pm_per_MV_per_cm": 1.86}, "Zr": {"coordination": 6.5, "bond_A": 2.145, "bader_charge_e": 2.69, "mean_born_charge_e": 5.42, "shift_against_O_pm_per_MV_per_cm": 2.39}, "O": {"coordination": 3.3, "bond_A": 2.154, "bader_charge_e": -1.35, "mean_born_charge_e": -2.72}}, "mean_stress_in_the_plane_GPa": -3.0, "anions'_mean_tetragonal_shift_along_a_b_c_A": [0.25, 0.02, 0.04], "vacancies'_and_guest_anions'_sites": [{"what": "anion vacancy", "bonded_sites": ["La", "Zr", "Zr", "Zr"], "nearest_dopant_A": 2.1}], "effective_polar_frequency_per_cm": 212, "ions'_part_of_the_permittivity_33": {"linear": 56.7, "between fields of ±1 MV/cm": 57.9}}}, "monoclinic (P2₁/c)": {"orientation": "It has its long axis (when stress-free) along the film's normal and its twofold axis in the film's plane.", "mean_static_permittivity": {"r²SCAN+rVV10": 20.0, "r²SCAN": 20.5, "PBEsol": 20.8, "LDA": 19.6}, "static_permittivity_normal_to_the_film": {"r²SCAN+rVV10": 17.3, "r²SCAN": 17.5, "PBEsol": 17.7, "LDA": 16.7}, "static_permittivity's_principal_values": {"r²SCAN+rVV10": [17.0, 21.2, 22.0], "r²SCAN": [17.3, 21.9, 22.4], "PBEsol": [17.5, 22.1, 23.0], "LDA": [16.6, 20.6, 21.7]}, "mean_optical_permittivity": {"r²SCAN+rVV10": 4.9, "r²SCAN": 4.86, "PBEsol": 5.31, "LDA": 5.31}, "gap_eV": {"r²SCAN+rVV10": 4.0, "r²SCAN": 4.03, "PBEsol": 3.51, "LDA": 3.48, "HSE06": 5.05}, "lattice_constants_A": {"r²SCAN+rVV10": [5.247, 5.036, 5.329], "r²SCAN": [5.264, 5.048, 5.368], "PBEsol": [5.231, 5.025, 5.34], "LDA": [5.187, 4.991, 5.284]}, "what_explains_them_in_r²SCAN+rVV10": {"angles_deg": [97.6, 90.1, 90.0], "volume_per_cation_site_A3": 34.89, "density_g_per_cm3": 5.983, "by_element": {"La": {"coordination": 6.1, "bond_A": 2.357, "bader_charge_e": 2.13, "mean_born_charge_e": 4.35, "shift_against_O_pm_per_MV_per_cm": 0.73}, "Zr": {"coordination": 6.6, "bond_A": 2.133, "bader_charge_e": 2.67, "mean_born_charge_e": 5.29, "shift_against_O_pm_per_MV_per_cm": 0.51}, "O": {"coordination": 3.3, "bond_A": 2.138, "bader_charge_e": -1.34, "mean_born_charge_e": -2.66}}, "mean_stress_in_the_plane_GPa": -4.7, "vacancies'_and_guest_anions'_sites": [{"what": "anion vacancy", "bonded_sites": ["La", "Zr", "Zr"], "nearest_dopant_A": 2.1}], "effective_polar_frequency_per_cm": 344, "ions'_part_of_the_permittivity_33": {"linear": 12.6, "between fields of ±1 MV/cm": 12.6}}}}, "changes": {"from": "ZrO2 with La on 6.25% of the cation sites and compensating vacancies on 1.56% of the O sites, as a (001) film at 0% biaxial strain", "the polar phase's static permittivity normal to the film": {"r²SCAN+rVV10": 0.0, "r²SCAN": -0.4, "PBEsol": -0.2, "LDA": 0.4, "methods_agree_on_the_sign": "no"}, "the polar phase's e33, in C/m²": {"r²SCAN+rVV10": 0.28, "r²SCAN": 0.3, "PBEsol": 0.25, "LDA": 0.2, "methods_agree_on_the_sign": "yes"}, "the polar phase's d33 with its plane clamped, in pm/V": {"r²SCAN+rVV10": 0.93, "r²SCAN": 0.99, "PBEsol": 0.89, "LDA": 0.75, "methods_agree_on_the_sign": "yes"}, "the tetragonal phase's static permittivity normal to the film, with its fourfold axis in the film's plane": {"r²SCAN+rVV10": -15.7, "r²SCAN": -21.6, "PBEsol": -10.2, "LDA": -10.5, "methods_agree_on_the_sign": "yes"}, "the monoclinic phase's static permittivity normal to the film, with its long axis (when stress-free) along the film's normal and its twofold axis in the film's plane": {"r²SCAN+rVV10": -0.2, "r²SCAN": -0.3, "PBEsol": -0.2, "LDA": -0.2, "methods_agree_on_the_sign": "too close to tell"}}, "r²SCAN+rVV10_structure_of_the_polar_phase": {"cell_A": [[10.494, 0.0, 0.0], [0.0, 10.072, 0.0], [0.011, 0.043, 10.327]], "fractional_positions": {"La": "0.9922 0.0008 0.9915; 0.7526 0.5088 0.7503", "Zr": "0.9844 0.9902 0.5015; 0.0207 0.7523 0.7453; 0.0191 0.7576 0.2483; 0.9876 0.4882 0.9997; 0.9849 0.4884 0.4975; 0.0127 0.2605 0.7480; 0.0178 0.2623 0.2550; 0.7619 0.9824 0.7430; 0.7671 0.9942 0.2552; 0.7387 0.7667 0.0175; 0.7358 0.7609 0.4923; 0.7670 0.4897 0.2508; 0.7335 0.2582 0.0041; 0.7350 0.2554 0.4999; 0.4854 0.9919 0.9976; 0.4831 0.9936 0.4965; 0.4967 0.7632 0.7398; 0.5139 0.7587 0.2474; 0.4871 0.4881 0.0059; 0.4870 0.4869 0.5042; 0.5153 0.2519 0.7527; 0.5165 0.2583 0.2522; 0.2594 0.9916 0.7500; 0.2656 0.9921 0.2485; 0.2380 0.7540 0.9993; 0.2335 0.7577 0.4961; 0.2683 0.4848 0.7500; 0.2689 0.4908 0.2540; 0.2351 0.2632 0.0061; 0.2349 0.2565 0.5008", "O": "0.8550 0.8349 0.8651; 0.8821 0.8456 0.6213; 0.8704 0.8550 0.3750; 0.8756 0.8469 0.1335; 0.9504 0.5833 0.8153; 0.8229 0.5912 0.5423; 0.9385 0.5845 0.3056; 0.8096 0.5829 0.0447; 0.8745 0.3371 0.8810; 0.8827 0.3528 0.6213; 0.8667 0.3547 0.3755; 0.8839 0.3595 0.1290; 0.9276 0.0819 0.7820; 0.8083 0.0781 0.5566; 0.9352 0.0911 0.3211; 0.8075 0.0965 0.0845; 0.6147 0.8590 0.8722; 0.6263 0.8882 0.6223; 0.6148 0.8921 0.3742; 0.6310 0.9016 0.1264; 0.5850 0.6453 0.5920; 0.6868 0.6639 0.3115; 0.5712 0.6577 0.0714; 0.6106 0.3788 0.8829; 0.6265 0.3797 0.6214; 0.6199 0.3967 0.3754; 0.6332 0.3938 0.1286; 0.6767 0.1398 0.8319; 0.5673 0.1512 0.5758; 0.6797 0.1596 0.3243; 0.5600 0.1604 0.0736; 0.3641 0.8558 0.8712; 0.3777 0.8577 0.6180; 0.3655 0.8552 0.3704; 0.3886 0.8553 0.1198; 0.4616 0.5872 0.8245; 0.3286 0.5958 0.5780; 0.4368 0.5922 0.3276; 0.3228 0.5902 0.0747; 0.3672 0.3554 0.8758; 0.3835 0.3522 0.6263; 0.3703 0.3558 0.3783; 0.3826 0.3541 0.1287; 0.4291 0.0853 0.8187; 0.3159 0.0908 0.5729; 0.4329 0.0908 0.3218; 0.3167 0.0871 0.0677; 0.1247 0.8777 0.8628; 0.1328 0.8933 0.6194; 0.1166 0.8942 0.3740; 0.1446 0.8826 0.1296; 0.1980 0.6523 0.8188; 0.0729 0.6549 0.5677; 0.1853 0.6576 0.3216; 0.0652 0.6616 0.0636; 0.1211 0.3908 0.8771; 0.1352 0.3929 0.6277; 0.1208 0.3952 0.3774; 0.1362 0.4065 0.1282; 0.1716 0.1491 0.8338; 0.0664 0.1613 0.5661; 0.1867 0.1597 0.3240; 0.0768 0.1773 0.0873"}}, "run_times": ["one phase's search with PET-MAD, and its r²SCAN+rVV10 relaxations in our DFT code, 6 runs (95 atoms): 707 to 3,604 s each on 4 vCPUs (AMD EPYC).", "one phase's r²SCAN+rVV10 relaxations in our DFT code as a clamped film, with starts and steps from PET-MAD, 3 runs (95 atoms): 234 to 835 s each on 8 vCPUs (AMD EPYC, Intel Xeon).", "r²SCAN+rVV10 relaxations and responses to fields and strains, for 3 phases, in our DFT code (95 atoms): 2,133 s on 16 vCPUs (AMD EPYC).", "the phases relaxed again in r²SCAN, in our DFT code, with steps from PET-MAD (95 atoms): 143 s on 8 vCPUs (AMD EPYC).", "r²SCAN relaxations and responses to fields and strains, for 3 phases, in our DFT code (95 atoms): 1,631 s on 16 vCPUs (AMD EPYC).", "the phases relaxed again in PBEsol, in our DFT code, with steps from PET-MAD (95 atoms): 276 s on 8 vCPUs (Intel Xeon).", "PBEsol relaxations and responses to fields and strains, for 3 phases, in our DFT code (95 atoms): 1,253 s on 16 vCPUs (Intel Xeon).", "the phases relaxed again in LDA, in our DFT code, with steps from PET-MAD (95 atoms): 223 s on 8 vCPUs (AMD EPYC).", "LDA relaxations and responses to fields and strains, for 3 phases, in our DFT code (95 atoms): 1,495 s on 16 vCPUs (Intel Xeon).", "HSE06 single points in our DFT code, with a search for lower electronic states (95 atoms): 523 s on 16 vCPUs (AMD EPYC)."]}